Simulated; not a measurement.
{"formula": "Sc4PdTe", "space_group": "Pnma", "property": "orbital make-up of the electronic states", "method": {"name": "r²SCAN, with Löwdin's projections of the states", "program": "our DFT code", "known_error": "In our tests on 61 crystals, our DFT code and VASP agreed within 0.05 eV on a centre and 1 point on a share nine times in ten, but another choice of orbitals often changes a share by 10 to 60% of itself, and typically moves a centre by 0.1 eV, or by 0.3 for an early metal's d and 0.7 for a metal's p."}, "notes": ["Our DFT code projects the states on free atoms' orbitals, made orthogonal by Löwdin's method, and our own script averages over energy, so counts and shares are approximate.", "A shell's centre is the mean energy of the middle 80% of its filled states, over all its element's atoms, and its marks are the means around their 10% and 90% points. Its count includes its share of the bonds, so a formally empty shell has one too.", "Energies are from the Fermi level, and states are counted down to −12 eV, or −17 for Sc 3d, Te 5s and Te 5p. A shell may have gaps between its marks, so its centre is a mean and needn't be a level. Weight in a distant band can pull a mark far out, and the centre too.", "Densities of states are of both spins, and are converged to about 5%, except beside narrow peaks and in dips. Those at the Fermi level are averaged over about 0.1 eV, so beside a steep edge they take in its tail.", "The rest of the states lies in shells that aren't named, such as most elements' outer s, or in no orbital, as between the atoms. Most metals' empty p shells aren't projected on, so their neighbours' counts and shares take in part of that weight.", "The d shell of Sc is wide enough to take in part of the neighbours' states, so its weight in the filled states and at the Fermi level can be too high.", "These states are calculated without spin–orbit coupling, which would split Te 5p.", "The remaining notes are on the crystal's structure and ground state.", "r²SCAN can give a metal moments that are too large, or that the real one lacks, and can choose the wrong order."], "caution": "The crystal's structure or ground state is in some doubt; see the notes after the results.", "structure": {"cell": {"a": 7.706, "b": 3.782, "c": 18.032}, "sites": [["Sc", "4c", -0.0112, 0.25, 0.0688], ["Sc", "4c", 0.3461, 0.25, 0.151], ["Sc", "4c", 0.3716, 0.25, 0.9448], ["Sc", "4c", 0.4705, 0.25, 0.7129], ["Pd", "4c", 0.2571, 0.25, 0.5535], ["Te", "4c", 0.2263, 0.25, 0.3114]], "relaxed_in": "r²SCAN", "starting_structure": "a calculated one from the Alexandria database"}, "values": {"filled_shells": {"Sc 3d": {"electrons_per_atom": 1.9, "centre_eV": -1.48, "lower_mark_eV": -4.5, "upper_mark_eV": -0.2}, "Pd 4d": {"electrons_per_atom": 9.2, "centre_eV": -3.82, "lower_mark_eV": -4.2, "upper_mark_eV": -3.4}, "Te 5s": {"electrons_per_atom": 1.7, "centre_eV": -12.71, "lower_mark_eV": -13.1, "upper_mark_eV": -11.0}, "Te 5p": {"electrons_per_atom": 4.6, "centre_eV": -4.54, "lower_mark_eV": -5.7, "upper_mark_eV": -2.6}}, "states_at_the_fermi_level_per_eV_per_atom": 0.76, "mean_states_per_eV_per_atom_in_ranges_from_the_fermi_level": {"−1.5 to 0 eV": 0.77, "−0.3 to 0 eV": 1.02, "0 to 0.3 eV": 0.71, "0 to 1.5 eV": 1.05}, "shares_at_the_fermi_level_percent": {"Sc 3d": 82, "Pd 4d": 3, "Te 5p": 1, "the rest": 14}, "states_at_the_fermi_level_per_eV_per_atom_of_its_element": {"Sc 3d": 0.94, "Pd 4d": 0.14, "Te 5s": 0.007, "Te 5p": 0.039}}, "ground_state": {"method": "r²SCAN", "program": "our DFT code", "energy_above_hull_meV_per_atom": 18, "magnetic_order": "antiferromagnetic", "kind_of_order_is_decided_in_this_method": false}, "notes_on_the_results": {"notes": ["Within 1.5 eV of the Fermi level the density of states, per eV and atom and averaged over about 0.1 eV, is highest (1.30) at +1.05 eV. Within 1.5 eV of the Fermi level it is lowest (0.42) at the lower end of that range.", "The remaining notes are on the crystal's structure and ground state.", "The magnetic order is undecided, since the lowest states are too close to rank with confidence."]}, "run_times": {"this_property": ["Our DFT code, r²SCAN single point with density of states (24 atoms, 135 k-points, 612-point k-mesh for the density of states, spin-polarised): 23 min on 16 vCPUs (AMD EPYC)."]}}